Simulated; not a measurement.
{"formula": "Cu3MoS4", "space_group": "P-43m", "property": "magnetic ground state among collinear orders", "method": {"name": "r²SCAN", "program": "dft", "known_error": "On metals with no moment on V to Ni or in an f shell in our tests, it told rightly whether a magnet has a net moment or is an antiferromagnet in 4 of 7, gave moments to 7 of 18 that have no magnetic order, and made weak magnets' moments several times too large. Its competing phases and elements may have used one too. Put on one zero, their energies agreed within 0.13 meV per atom in nine of ten, but about one magnetic run in fifty ended in another state."}, "notes": ["The moments are spins alone, and a site's is that within a sphere whose radius is about 0.4 of its atom's shortest bond.", "The polarisation is averaged over about 0.1 eV.", "r²SCAN can give a metal moments that are too large, or that the real one lacks, and can choose the wrong order."], "caution": "Some of these results are doubtful; see the notes after them.", "values": {"magnetic_order": "ferromagnetic", "kind_of_order_is_decided_in_this_method": true, "net_moment_μB_per_formula_unit": 1.0, "magnetisation_T": 0.072, "site_moments_μB": {"Cu": 0.04, "Mo": 0.54}, "spin_polarisation_at_fermi_level_percent": 100, "whole_band_gap_of_the_insulating_spin_eV": 1.59, "list_of_orders": [{"order": "parallel spins", "energy_meV_per_magnetic_atom": 0}, {"order": "spins opposed in 1/3 of the Mo–Mo pairs at 5.45 Å", "energy_meV_per_magnetic_atom": 12.6}, {"order": "spins opposed in all of the Mo–Mo pairs at 5.45 Å", "energy_meV_per_magnetic_atom": 13.6}, {"order": "spins opposed in half of the Mo–Mo pairs at 5.45 Å", "energy_meV_per_magnetic_atom": 14.2}]}, "structure": {"cell": {"a": 5.452}, "sites": [["Cu", "3c", 0, 0.5, 0.5], ["Mo", "1b", 0.5, 0.5, 0.5], ["S", "4e", 0.2584, 0.2584, 0.2584]], "relaxed_in": "r²SCAN", "starting_structure": "a calculated one, made by putting other elements into a structure from the Materials Project or the Crystallography Open Database and relaxing it with the learned potential PET-OMat"}, "ground_state": {"method": "r²SCAN", "program": "dft", "energy_above_hull_meV_per_atom": 83}, "notes_on_the_results": {"notes": ["By their coarse meshes of k-points, the list's energies can be several meV off.", "This is the lowest state found from ten collinear starts. The list's distances and energies, per Mo, are from rougher runs with fewer k-points, on the structure relaxed from parallel spins. With the two compared states relaxed and with the full k-points, the best other state lies 4.6 meV per Mo higher. The list leaves out further states, from +21 up.", "The Mo ions lie on a symmetry axis and, by a rough count from the net moment, may have their d level partly filled. Uniform strains that split it led to no clearly lower state, but no run started from a Jahn–Teller distortion that alternates from ion to ion. So r²SCAN could have missed a gap that needs such a distortion, or an order of the orbitals or charges.", "It is a half-metal, with its gap in the minority spin."]}}